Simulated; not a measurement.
{"material": "LuPdIn", "structure_type": "space group P-62m", "space_group": "P-62m (189)", "method": "Plane-wave PAW DFT, on a perfect, fully ordered crystal. r²SCAN, PBEsol and RPBE each relaxed it at 0 K within its space group, and searched its primitive cell for a lower electronic or magnetic state. Each keeps its own lattice. The main method is r²SCAN, whose lattice and moments any further method takes, with no such search. Spin–orbit coupling is left out unless it's named. Each film or square line is a flawless single crystal at 295 K, with the bulk's bands, and with walls that are assumed to scatter every electron diffusely. Grain boundaries, liners, surface states and confinement are left out, so the narrowest widths only show that model's limit. It's solved in the relaxation-time approximation, in which each state takes the transport time of the nearest patch of the Fermi surface in the bulk's full Boltzmann solution for scattering by phonons. A mean is over 192 evenly spread orientations, as for long grains in series.", "lab_check": "This model passed its lab check on elemental metals' films. With diffuse faces the main method differed from 16 measured rises in resistivity of thin single-crystal films, of 6 elemental metals and nearly all from one laboratory, by 39% on average (12 too low), where our limit for passing is 50%, and gave about half of the one magnet's. It differed from 12 less certain values by a factor of 1.5 on average. An earlier study of this model missed a stricter limit on more films. Lines are unchecked. No compound has a firm check.", "conventional_cell_by_method": {"r²SCAN": {"a_A": 7.66, "c_A": 3.6787}, "PBEsol": {"a_A": 7.5929, "c_A": 3.6571}, "RPBE": {"a_A": 7.782, "c_A": 3.7774}}, "primitive_cell_in_r²SCAN": {"vectors_A": [[7.66, 0.0, 0.0], [-3.83, 6.6337, 0.0], [0.0, 0.0, 3.6787]], "fractional_sites": [["Lu", 0.4046, 0.0, 0.0], ["Lu", 0.0, 0.4046, 0.0], ["Lu", 0.5954, 0.5954, 0.0], ["Pd", 0.0, 0.0, 0.0], ["Pd", 0.3333, 0.6667, 0.5], ["Pd", 0.6667, 0.3333, 0.5], ["In", 0.7355, 0.0, 0.5], ["In", 0.0, 0.7355, 0.5], ["In", 0.2645, 0.2645, 0.5]]}, "doubts": ["Some of these results are doubtful; see the notes after them."], "largest_difference_from_a_fuller_solution_on_the_Cartesian_axes_at_5_to_20_nm_percent": {"r²SCAN": 0.6, "PBEsol": 1.3, "RPBE": 1.2, "r²SCAN with spin–orbit coupling": 0.6}, "widths_nm": [2, 3, 4, 5, 7, 10, 15, 20, 30, 50], "mean_resistivity_uohm_cm": {"r²SCAN": {"bulk": 45.8, "film": [97.8, 81.5, 72.9, 67.5, 61.2, 56.4, 52.6, 50.8, 49.1, 47.7], "line": [148.0, 115.0, 97.9, 87.5, 75.4, 66.3, 59.2, 55.6, 52.2, 49.6]}, "PBEsol": {"bulk": 46.7, "film": [97.5, 81.4, 73.0, 67.7, 61.6, 56.9, 53.3, 51.5, 49.8, 48.5], "line": [147.0, 114.0, 97.3, 87.1, 75.3, 66.5, 59.6, 56.2, 52.9, 50.3]}, "RPBE": {"bulk": 46.6, "film": [97.3, 81.3, 72.8, 67.6, 61.5, 56.8, 53.2, 51.4, 49.7, 48.4], "line": [146.0, 114.0, 97.1, 87.0, 75.2, 66.3, 59.5, 56.1, 52.8, 50.2]}, "r²SCAN with spin–orbit coupling": {"bulk": 47.1, "film": [101.0, 84.2, 75.2, 69.6, 63.1, 58.1, 54.2, 52.3, 50.5, 49.1], "line": [154.0, 119.0, 101.0, 90.4, 77.9, 68.4, 61.0, 57.3, 53.7, 51.0]}}, "least_and_most_of_the_orientations_tried_in_r²SCAN_uohm_cm": {"film": {"5 nm": [29.0, 85.3], "10 nm": [27.1, 70.6], "20 nm": [26.1, 63.0]}, "line": {"5 nm": [32.6, 102.0], "10 nm": [28.8, 77.8], "20 nm": [27.0, 66.6]}}, "by_top_face_in_r²SCAN_uohm_cm": {"(0001), with the current along [11-20]": {"film": {"5 nm": 66.5, "10 nm": 61.4, "20 nm": 58.7}, "line": {"5 nm": 93.1, "10 nm": 74.7, "20 nm": 65.1}}, "(0001), with the current at right angles to [11-20]": {"film": {"5 nm": 66.5, "10 nm": 61.4, "20 nm": 58.7}, "line": {"5 nm": 98.5, "10 nm": 76.6, "20 nm": 65.8}}, "(10-10), with the current along [0001]": {"film": {"5 nm": 29.0, "10 nm": 27.1, "20 nm": 26.1}, "line": {"5 nm": 32.6, "10 nm": 28.8, "20 nm": 27.0}}, "(10-10), with the current at right angles to [0001]": {"film": {"5 nm": 80.4, "10 nm": 68.8, "20 nm": 62.3}, "line": {"5 nm": 93.1, "10 nm": 74.6, "20 nm": 65.1}}, "(11-20), with the current along [0001]": {"film": {"5 nm": 29.1, "10 nm": 27.1, "20 nm": 26.2}, "line": {"5 nm": 32.6, "10 nm": 28.8, "20 nm": 27.0}}, "(11-20), with the current at right angles to [0001]": {"film": {"5 nm": 85.3, "10 nm": 70.6, "20 nm": 63.0}, "line": {"5 nm": 98.5, "10 nm": 76.6, "20 nm": 65.8}}, "(10-11), with the current along [-12-10]": {"film": {"5 nm": 74.6, "10 nm": 65.1, "20 nm": 60.4}, "line": {"5 nm": 94.3, "10 nm": 75.7, "20 nm": 65.9}}, "(10-11), with the current at right angles to [-12-10]": {"film": {"5 nm": 79.1, "10 nm": 63.0, "20 nm": 55.3}, "line": {"5 nm": 99.6, "10 nm": 73.5, "20 nm": 60.6}}}, "mean_resistivity_of_a_10_nm_line": {"range_across_methods_as_percent_of_their_mean": 3.1, "over_copper's_in_the_same_functional": {"r²SCAN": 8.16, "PBEsol": 8.28, "RPBE": 7.64, "r²SCAN with spin–orbit coupling": 8.42}}, "mean_resistivity_of_a_5_nm_line": {"range_across_methods_as_percent_of_their_mean": 4.0, "over_copper's_in_the_same_functional": {"r²SCAN": 6.03, "PBEsol": 6.07, "RPBE": 5.63, "r²SCAN with spin–orbit coupling": 6.23}}, "notes_on_the_results": {"doubts": ["In r²SCAN the program warned that its phonons hadn't converged with their meshes."]}, "run_times": ["r²SCAN relaxation of the crystal, with a search for lower electronic states, in the DFT code (9 atoms): 222 s on 32 vCPUs (AMD EPYC 9755).", "PBEsol relaxation of the crystal, with a search for lower electronic states, in the DFT code (9 atoms): 98 s on 32 vCPUs (Intel Xeon).", "RPBE relaxation of the crystal, with a search for lower electronic states, in the DFT code (9 atoms): 148 s on 32 vCPUs (Intel Xeon).", "r²SCAN phonons and phonon-limited resistivity, in the DFT code (9 atoms): 5,158 s on 32 vCPUs (Intel Xeon).", "PBEsol phonons and phonon-limited resistivity, in the DFT code (9 atoms): 121 s on one H100.", "RPBE phonons and phonon-limited resistivity, in the DFT code (9 atoms): 2,630 s on 32 vCPUs (AMD EPYC 9755).", "r²SCAN with spin–orbit coupling phonons and phonon-limited resistivity, in the DFT code (9 atoms): 18,900 s on 32 vCPUs (Intel Xeon)."]}